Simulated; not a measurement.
{"formula": "MoCr5Rh6", "space_group": "P2/m", "property": "magnetic ground state among collinear orders", "method": {"name": "r²SCAN", "program": "dft", "known_error": "On metals of V to Ni other than oxides and halides in our tests, it told rightly whether a magnet has a net moment or is an antiferromagnet in 82 of 96, made strong magnets' net moments 14% too large on average, and gave moments to 13 of 22 that have no magnetic order. Its competing phases and elements may have used any of our builds. Put on one zero, their energies agreed within 0.13 meV per atom in nine of ten, but about one magnetic run in fifty ended in another state."}, "notes": ["The moments are spins alone, and a site's is that within a sphere whose radius is about 0.4 of its atom's shortest bond.", "A label such as Cr1 counts that element's sites, in the structure's order.", "r²SCAN puts the magnetic metals Cr, Fe and Co too low in energy beside many of their compounds, so one that has been made can seem unstable, most of all where that element is among its competing phases.", "Plain r²SCAN's moments in the antiferromagnetic metals that we tested were about right where the measured ones are large, but 1 to 2 μB too high where those are about 2 μB or less. Plain r²SCAN also gives moments, small or large, to many metals that have no magnetic order.", "r²SCAN's large moments on Cr made several metals' volumes over 5% too large in our tests."], "caution": "Some of these results are doubtful; see the notes after them.", "values": {"magnetic_order": "antiferromagnetic", "kind_of_order_is_decided_in_this_method": true, "net_moment_μB_per_formula_unit": 0.0, "site_moments_μB": {"Mo": [0.25, -0.25], "Cr1": [2.83, -2.83], "Cr2": [2.86, -2.86], "Cr3": [2.95, -2.95]}, "list_of_orders": [{"order": "the ground state's order (spins opposed in all of the Cr2–Cr2 pairs at 2.63 Å, all of the Cr2–Cr3 pairs at 2.73 Å and all of the Cr1–Cr3 pairs at 2.74 Å)", "energy_meV_per_magnetic_atom": -313}, {"order": "spins opposed in all of the Cr2–Cr2 pairs at 2.63 Å, all of the Cr2–Cr3 pairs at 2.73 Å and half of the Cr1–Cr3 pairs at 2.74 Å", "energy_meV_per_magnetic_atom": -200}, {"order": "spins opposed in all of the Cr2–Cr2 pairs at 2.63 Å, none of the Cr2–Cr3 pairs at 2.73 Å and half of the Cr1–Cr3 pairs at 2.74 Å", "energy_meV_per_magnetic_atom": -144}, {"order": "parallel spins on Cr1, Cr2 and Cr3 with Mo opposed", "energy_meV_per_magnetic_atom": 0}]}, "structure": {"cell": {"a": 4.594, "b": 5.465, "c": 6.593, "beta": 92.53}, "sites": [["Mo", "1a", 0, 0, 0], ["Cr", "1b", 0, 0.5, 0], ["Cr", "2m", 0.3431, 0, 0.6621], ["Cr", "2n", 0.3387, 0.5, 0.6687], ["Rh", "2j", 0.5, 0.2495, 0], ["Rh", "4o", 0.1589, 0.2503, 0.3313]], "relaxed_in": "r²SCAN", "starting_structure": "a calculated one from the Alexandria database"}, "ground_state": {"method": "r²SCAN", "program": "dft", "energy_above_hull_meV_per_atom": 27}, "notes_on_the_results": {"notes": ["By their coarse meshes of k-points, the list's energies can be several meV off.", "Spins are opposed in all of the Cr2–Cr2 pairs at 2.63 Å and in all of the Cr3–Cr3 pairs at 2.73 Å.", "This is the lowest state found from 46 collinear starts. The list's distances and energies, per Cr, are from rougher runs with fewer k-points, on one structure close to the final one. With the two compared states relaxed and with the full k-points, this state lies 263 meV per Cr below the state whose large Cr spins are parallel. The list leaves out further states, from −139 up."]}}